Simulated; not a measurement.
{"formula": "TiGaSb", "space_group": "P4/nmm", "property": "Mössbauer parameters", "of": {"nucleus": "121Sb"}, "method": {"name": "r²SCAN", "program": "dft", "known_error": "In our tests its isomer shifts missed 16 measured ones by 0.5 mm/s on average, and its quadrupole couplings missed 83 measured ones of various elements, three of them Sb's, by 10% in the median."}, "notes": ["The parameters are for atoms at rest. Velocities are for the γ ray of 37.13 keV. The coupling is eQVzz, for the ground level's tabulated quadrupole moment Q of −543 mb (Stone, IAEA, INDC(NDS)-0833, 2021).", "The hyperfine field rests on the calculated magnetic order, leaves out its orbital and dipolar parts, and isn't given as a value. At Sb in Pd₂MnSb it was 15% too large (Phys. Rev. C 13, OSTI 7362589).", "The isomer shift is against InSb, from the density at the nucleus by a straight line that is fitted to the measured shifts of 16 sites. In our tests that line put InSb itself at +0.47 mm/s, and not at zero. How well it ranks similar crystals hasn't been tested.", "Spin–orbit coupling is left out, which can move the gradients at and beside Sb. In our tests it moved some heavy elements' by next to nothing, and Bi's in Bi₂Se₃ by over half.", "The gradients are those of the magnetic state, whose order, uneven filling of the orbitals or slight distortion can give a site a gradient or an asymmetry that the structure's symmetry forbids."], "caution": "The crystal's structure or ground state is in some doubt; see the notes after the results.", "structure": {"origin_choice": 2, "cell": {"a": 3.773, "c": 8.12}, "sites": [["Ti", "2c", 0.25, 0.25, 0.2627], ["Ga", "2a", 0.75, 0.25, 0], ["Sb", "2c", 0.25, 0.25, 0.6366]], "relaxed_in": "r²SCAN", "starting_structure": "a calculated one from the Alexandria database"}, "values": {"sites": {"Sb": {"isomer_shift_mm_per_s": 0.03, "quadrupole_coupling_mm_per_s": -7.36, "Vzz_1e21_V_per_m2": 16.8, "asymmetry": 0, "Vzz_axis": "along c (towards a neighbouring Ti)", "contact_hyperfine_field_T": null}}}, "ground_state": {"method": "r²SCAN", "program": "dft", "energy_above_hull_meV_per_atom": 127, "magnetic_order": "ferromagnetic", "kind_of_order_is_decided_in_this_method": false}, "notes_on_the_results": {"notes": ["At Sb the calculation gives a contact hyperfine field of −6.0 T, counted as positive along the crystal's net spin moment.", "By Löwdin's projections, Sb's valence shell holds 1.64 s and 3.53 p electrons, of which the p orbital along the axis of Vzz holds 1.10 electrons, and the two across it 1.22 each on average. These counts move charge from anions to cations, so they compare only between sites with like neighbours, and to about 0.03 electron. In our tests an imbalance of under 0.2 electron followed the gradient poorly. In a few test crystals an s electron was worth about −19 mm/s of shift, and a p electron +1.", "The remaining notes are on the crystal's structure and ground state.", "The magnetic order is undecided, since the lowest states are too close to rank with confidence. DFT often gives a metal weak moments that the real one lacks, so this one's may not be real."]}, "run_times": {"this_property": ["r²SCAN single point with electric field gradients, 2 runs (6 atoms, spin-polarised): 39 s (1,568 k-points) and 79 s (3,150 k-points) on 16 vCPUs (Intel Xeon).", "r²SCAN single point (6 atoms, 768 k-points, spin-polarised): 51 s on 4 vCPUs (AMD EPYC).", "Together these used 35 vCPU-minutes."]}}